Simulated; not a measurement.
{"material": "amorphous Zn₆₆W₁₈Mg₉Ga₇ oxide", "nominal_atomic_percent": {"Ga": 2.92, "Mg": 3.76, "O": 58.25, "W": 7.52, "Zn": 27.56}, "how_its_cells_were_made": "The learned potential PET-MAD-S 1.6 cooled 6 melts of about 100 atoms (starting temperature 2200 to 2600 K) at 49 to 57 K/ps, with its pressure corrected to DFT's, to 45% of their starting temperature, and then to 300 K in a few ps. VASP, in r²SCAN+rVV10 without spin, then relaxed each glass's atoms and volume at 0 K. Springs kept the hot anions from pairing. So fast a quench leaves more disorder than a real glass has, and the composition may really crystallise or unmix.", "cell": "Number 5 of 6. One cell's values scatter about the glass's.", "atoms_in_the_cell": {"Ga": 2, "Mg": 4, "O": 59, "W": 8, "Zn": 28}, "structure": {"method": "A learned potential's quench, last relaxed in r²SCAN+rVV10 by our DFT code.", "cubic_cell_side_angstrom": 10.795, "positions_angstrom": {"Ga": [[0.43, 7.35, 5.1], [9.86, 6.94, 7.97]], "Mg": [[9.88, 1.99, 5.19], [5.56, 1.0, 6.33], [2.29, 8.22, 7.6], [9.51, 0.92, 10.45]], "O": [[2.76, 8.25, 3.18], [0.21, 1.85, 3.43], [1.62, 10.29, 8.36], [10.71, 4.19, 2.35], [8.76, 0.94, 1.66], [10.19, 3.84, 5.88], [5.83, 7.43, 3.4], [0.44, 9.84, 2.36], [0.65, 7.64, 8.74], [4.7, 8.39, 1.11], [10.02, 5.28, 8.85], [8.58, 3.67, 1.1], [1.64, 3.41, 7.42], [3.64, 0.59, 6.63], [3.39, 0.46, 1.6], [1.25, 6.63, 1.19], [7.63, 0.93, 9.82], [5.45, 2.74, 0.14], [8.61, 2.63, 3.72], [9.76, 9.65, 10.55], [9.36, 9.74, 7.27], [9.81, 6.82, 6.16], [3.9, 5.78, 2.49], [9.19, 10.27, 4.54], [7.38, 4.92, 6.48], [2.68, 0.34, 4.13], [1.81, 4.6, 10.17], [2.89, 6.23, 7.95], [5.97, 3.57, 3.06], [4.35, 6.04, 10.57], [6.48, 10.06, 7.16], [2.68, 2.05, 9.58], [8.43, 8.54, 1.94], [1.72, 6.06, 5.0], [1.29, 8.74, 5.93], [5.84, 6.89, 7.86], [0.56, 1.19, 6.21], [8.59, 7.66, 9.07], [7.96, 1.19, 6.1], [5.49, 2.98, 5.74], [7.39, 8.56, 5.33], [5.85, 0.49, 4.36], [6.92, 8.89, 10.52], [7.53, 3.81, 9.28], [2.93, 3.34, 1.8], [9.34, 6.56, 0.48], [6.69, 6.13, 1.12], [4.8, 0.1, 9.83], [0.15, 1.8, 0.91], [2.69, 3.39, 4.61], [8.45, 5.83, 3.54], [5.7, 1.99, 8.09], [1.98, 9.02, 0.48], [3.82, 8.38, 9.07], [10.38, 2.18, 9.12], [0.02, 7.51, 3.29], [3.91, 8.27, 6.06], [4.82, 5.6, 5.37], [4.78, 4.53, 8.17]], "W": [[1.4, 8.27, 2.09], [4.34, 6.69, 8.87], [8.16, 10.18, 6.04], [6.54, 2.37, 9.58], [5.22, 6.89, 1.83], [9.63, 2.53, 2.16], [5.65, 4.56, 6.52], [8.55, 8.29, 0.03]], "Zn": [[3.49, 0.49, 8.52], [2.4, 1.71, 5.56], [3.43, 6.87, 4.78], [10.35, 3.66, 7.82], [7.31, 4.68, 2.39], [0.78, 9.33, 9.77], [2.98, 3.86, 8.68], [7.79, 7.66, 3.65], [3.67, 2.03, 0.51], [3.07, 9.83, 5.41], [2.78, 5.11, 0.96], [6.74, 2.1, 3.96], [6.37, 10.11, 9.1], [9.31, 10.15, 2.63], [1.48, 3.44, 3.12], [5.78, 8.27, 6.39], [4.16, 3.83, 3.37], [0.38, 10.19, 6.69], [8.95, 5.16, 5.3], [4.41, 0.39, 3.2], [1.41, 4.4, 5.82], [3.81, 9.84, 0.24], [0.72, 6.14, 10.01], [1.0, 2.89, 10.41], [10.02, 5.98, 2.28], [8.7, 4.95, 10.3], [1.58, 0.64, 2.54], [1.13, 1.53, 8.08]]}}, "density": {"method": "The volume that VASP's r²SCAN+rVV10 gave after the learned potential's quench.", "known_error": "It was 4% from the measured density (root mean square) in 45 oxide glasses and dense films.", "g_per_cm3": 5.92}, "thermal_conductivity": {"method": "Calculated by the harmonic theory of Allen and Feldman, in r²SCAN+rVV10 without spin, by our plane-wave PAW DFT code. That relaxed the cell's atoms again at its volume, to 0.003 eV/Å, and found its force constants by perturbation theory, at 500 eV and Γ. They were interpolated to 4×4×4 wavevectors, with the long-ranged forces of the Born charges. A mode's diffusivity sums its couplings to the others by the heat flux, and we gave that sum's delta function a Gaussian's standard deviation of 0.98 meV, which is four spacings of the lower half of the modes. The modes have Bose–Einstein statistics, and the structure is frozen at every temperature. Anharmonicity, the long free paths of sound waves, any electrons' heat and a film's interfaces are left out.", "known_error": "It usually reads low, and it failed its check on films. For about 55 bulk oxide glasses at room temperature, it gave a median 0.8 of the measured value, and 0.65 to 1.1 for eight in ten. About a quarter of those were measured as diffusivities, which we multiplied by our own heat capacities. For 19 oxide and nitride films the median was 0.8 too, but that range was 0.5 to 1.6, and it predicted the changes between one laboratory's films no better than assuming none. In–Zn and In–Ga–Zn oxides read 0.45 to 0.75, and no oxide of Hf or Zr could be checked. Other temperatures are nearly unchecked, and the cold values can be much lower still, as Si₃N₄'s was at 100 K.", "cautions": ["Some of these results are doubtful; see the notes after them."], "at_300_k_w_per_m_k": 0.65, "along_x_y_and_z_at_300_k_w_per_m_k": [0.601, 0.67, 0.68], "by_temperature_w_per_m_k": {"100 K": 0.395, "150 K": 0.499, "200 K": 0.569, "250 K": 0.617, "300 K": 0.65, "400 K": 0.692, "500 K": 0.715, "600 K": 0.729}, "notes_on_the_results": {"cautions": ["In this cell, some interpolated modes away from Γ are imaginary, and are left out."]}}, "dielectric_response": {"method": "Perturbation theory in r²SCAN+rVV10 by our DFT code, on a shifted 2×2×2 mesh, with the ions' part from the harmonic modes at Γ. One soft mode can dominate that part in a cell.", "known_error": "These weren't themselves checked against measurements. In 356 oxide cells both constants were a median 2% above those of a method in VASP, whose static constant erred by about 25% against measured oxides. That one was 1.6 to 1.8 times too high for five of nine films with much La or Zr, and only 0.4 to 0.6 of the four highest measured constants, those of Nb₂O₅, SrTa₂O₆, LaLuO₃ and a bismuth borate.", "electronic_dielectric_constant": 3.9, "static_dielectric_constant": 13.9, "mean_born_charges_e": {"Ga": 2.94, "Mg": 2.16, "O": -1.96, "W": 5.01, "Zn": 2.17}}, "run_times": ["r²SCAN+rVV10 relaxation, perturbation theory with a field and Allen–Feldman sums in our DFT code (101 atoms): 947 s on 16 vCPUs (Intel Xeon)."]}